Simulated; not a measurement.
{"formula": "Rh2AsO6", "space_group": "P4_2/mnm", "property": "magnetic ordering temperature, exchange couplings and magnons", "method": {"name": "r²SCAN linear response, with a classical Monte Carlo", "program": "The DFT code and UppASD 6.0.2"}, "notes": ["These values belong to the calculated collinear order, which may well not be the real one, and another order would have others.", "The spins are turned slightly, with all the electrons free to relax, and the energy is mapped on E = −Σ J e·e over pairs of unit vectors, so a positive J favours parallel spins.", "The Curie–Weiss temperature is much rougher than an ordering temperature, and can have the wrong sign where couplings compete.", "A coupling's neighbours are the number of such pairs that an atom of its first site has, on average.", "The remaining notes are on the crystal's structure and ground state.", "Without a U, r²SCAN can turn an insulating oxide or halide with moments into a metal.", "r²SCAN can give a metal moments that are too large, or that the real one lacks, and can choose the wrong order."], "caution": "Some of these results are doubtful; see the notes after them.", "values": {"curie_temperature_K": 94, "mean_field_temperature_K": 151, "curie_weiss_temperature_K": 151, "model_keeps_the_order": true, "magnon_bandwidth_meV": 367, "spin_wave_stiffness_meV_Å2": 216, "exchange_stiffness_pJ_per_m": 0.92, "mean_spins_with_what_they_induce_μB": {"Rh": 0.48}, "chief_couplings": [{"pair": "Rh–Rh", "distance_Å": 3.02, "neighbours": 1, "J_meV": 6.1}, {"pair": "Rh–Rh", "distance_Å": 3.49, "neighbours": 4, "J_meV": 8.9}, {"pair": "Rh–Rh", "distance_Å": 5.39, "neighbours": 4, "J_meV": 1.2}, {"pair": "Rh–Rh", "distance_Å": 5.51, "neighbours": 4, "J_meV": -0.9}, {"pair": "Rh–Rh", "distance_Å": 5.51, "neighbours": 4, "J_meV": 0.2}, {"pair": "Rh–Rh", "distance_Å": 6.02, "neighbours": 1, "J_meV": -1.5}, {"pair": "Rh–Rh", "distance_Å": 6.31, "neighbours": 2, "J_meV": -0.9}, {"pair": "Rh–Rh", "distance_Å": 6.31, "neighbours": 2, "J_meV": 0.1}]}, "structure": {"cell": {"a": 4.465, "c": 9.041}, "sites": [["Rh", "4e", 0, 0, 0.3328], ["As", "2a", 0, 0, 0], ["O", "4f", 0.2932, 0.2932, 0], ["O", "8j", 0.3115, 0.3115, 0.3416]], "relaxed_in": "r²SCAN", "starting_structure": "a calculated one from the Alexandria database"}, "ground_state": {"method": "r²SCAN", "program": "dft", "energy_above_hull_meV_per_atom": 0, "magnetic_order": "ferromagnetic"}, "notes_on_the_results": {"notes": ["No d or f shell in it has a moment of over 0.25 μB, so the model takes the atoms with the largest moments for its spins. Such moments needn't act as rigid spins, so its temperatures may be far off.", "An oxide or a halide without a gap is often a false metal, whose couplings can be far from the real crystal's.", "In this calculation it is a metal.", "All of one atom's couplings add up to: Rh +39.0 meV. The model fades them out between 12 and 24 Å, and each sum is of the faded ones, though the chief couplings are given whole.", "In the model this order is stable against every small turn, so no spiral, canting or other order lies lower.", "Moments this small change their size as they turn, which the model leaves out, so the temperatures may be wrong by a factor of two or more.", "The magnons are from linear spin-wave theory without anisotropy. Their stiffness is the geometric mean of three principal values that run from 110 to 310 meV Å². The higher magnons would be broadened by the electrons' spin flips. The model holds these small moments at a fixed size, so its magnons may be far off.", "The response is on a k-mesh of 486 points, with a smearing of 0.1 eV.", "A metal's distant couplings converge slowly. In our test on 142 metals of up to 16 atoms, by the force theorem, a k-mesh 1.5 times as fine, with the couplings faded out by 36 Å, changed the mean-field temperature by a median 1%. It changed those stiffnesses and magnon speeds that we would give as values by a median 3%, and one in ten by over 14%, and it reversed the order's stability against small turns in 9 of the metals."]}, "run_times": {"this_property": ["r²SCAN single point (18 atoms, 72 k-points, spin-polarised, light settings): 16 s on 4 vCPUs (Intel Xeon).", "r²SCAN single point with exchange couplings (18 atoms, 486 k-points, spin-polarised): 9.3 min on 8 vCPUs (Intel Xeon).", "UppASD, classical Heisenberg Monte Carlo temperature scan with the model's ground state and spin waves (4 spins and 2,546 couplings per cell, supercells of some thousands of spins): 7.5 min on 2 vCPUs (AMD EPYC).", "Together these used 91 vCPU-minutes."]}}